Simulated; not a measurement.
{"formula": "LaBeH5", "space_group": "Imm2", "property": "Bader charges", "method": {"name": "r²SCAN, with Bader's analysis of the density", "program": "our DFT code", "known_error": "In our tests on over 100 crystals, our DFT code's and VASP's mean charges of an element differed by 0.01 e in the median, and by about 0.3 e at most, in perchlorates, where our DFT code's match a calculation with all the electrons."}, "notes": ["A Bader charge is not an oxidation state: in a salt it's usually smaller, and in an alloy it also counts how the atoms share the space.", "Our own script averages the atoms' charges, and gives any maximum of the density on a bond between two like atoms of a non-metal or metalloid to those atoms.", "Electrons between the atoms, as in an electride, count as an atom's unless the density has a maximum there."], "values": {"mean_charges_e": {"La": 1.88, "Be": 1.64, "H": -0.7}, "mean_basin_volumes_Å3": {"La": 19.2, "Be": 1.9, "H": 7.8}}, "structure": {"cell": {"a": 4.752, "b": 6.491, "c": 3.899}, "sites": [["La", "2a", 0, 0, 0], ["Be", "2b", 0, 0.5, 0.0511], ["H", "2b", 0, 0.5, 0.4287], ["H", "8e", 0.2345, 0.3411, 0.9909]], "relaxed_in": "r²SCAN", "starting_structure": "a calculated one from the Alexandria database"}, "ground_state": {"method": "r²SCAN", "program": "our DFT code", "energy_above_hull_meV_per_atom": 10, "magnetic_order": "none"}, "run_times": {"this_property": ["Our DFT code, r²SCAN single point with Bader charges (7 atoms, 1,440 k-points): 7 s on 4 vCPUs (AMD EPYC)."]}}